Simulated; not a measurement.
{"stack_from_the_bottom_up": "Rh2Si-terminated RhSi(101) | 7 atomic planes of Ta-terminated rock-salt TaN(111) | Rh2Si-terminated RhSi(101)", "subject": "The electrical resistance and the adhesion of a thin crystalline layer between two conductors, as at the floor of a via in a chip's wiring.", "series": ["Conductors on both sides of 7 atomic planes of Ta-terminated rock-salt TaN(111) (what changes is the conductor, and with it the match of the lattices)", "Liners between two crystals of Rh2Si-terminated RhSi(101) (what changes is the liner, which is one sheet, a film of about 1 nm, or a few such films)"], "method": {"structure": "Plane-wave PAW r²SCAN in our DFT code, at 0 K, with a smooth cutoff centred on 510 eV and no spin–orbit coupling. The slab has 276 atoms and 103 Å², with vacuum beyond it and a dipole correction. Its crystals share one plane lattice, at which each bulk was relaxed along the normal. Each lead's outer planes keep that bulk's spacing, and the upper ones move as one block. The rest was relaxed with 8 k-points in the plane and 0.2 eV of Gaussian smearing, without spin.", "search": "The learned potentials PET-MAD-XS and PET-MAD proposed forms, in 405 relaxations and short anneals. Those varied each crystal's translation and twin, and the number of each lead's atoms at its face (by whole formula units), which come from or go to its bulk. 2 of 2 independent searches ended within 0.01 J/m² of PET-MAD's lowest. r²SCAN relaxed 4 forms, and the lowest that kept both leads' crystals whole is given, whose start PET-MAD had put 0.16 J/m² over its own. The faces, their terminations and orientation, and the repeat were chosen, and not searched. The interfaces were kept sharp, so mixing and reaction weren't tried. A separate search, which let N move, follows the structure.", "resistance": "Landauer transmission at zero bias between two semi-infinite perfect crystals, from plane-wave PAW DFT in our DFT code, in r²SCAN, PBEsol and LAK (the meta-GGA of Lebeda, Aschebrock and Kümmel), all on one structure. The junction's potential comes from a slab of 420 atoms, with about 15 Å or more of each crystal, k-points that span 38 Å or more, a Gaussian smearing of 0.1 eV and no search for lower electronic states. Each crystal's potential comes from a bulk run of its own. The plane waves fade out smoothly around 510 eV in r²SCAN, 480 eV in PBEsol and 570 eV in LAK. The conductance per area, G, is averaged over the electrons' energies at 300 K, with the atoms at rest, and is summed over 742 inequivalent k-points in r²SCAN, which the program refined. With G₁ and G₂ the perfect crystals' ballistic conductances, the specific resistance is 1/G − (1/G₁ + 1/G₂)/2, a formula that takes the arriving electrons' directions to be randomised. 1 fΩ m² is 10⁻¹⁵ Ω m².", "adhesion": "The work of adhesion parts two materials. A bare lead is left with a perfect, pure face, for which any atoms come from or go to its bulk, and a film stays on its other side. The stack has the same layers from both ends, so only its upper side was parted. Each half keeps the stack's plane lattice, and was shaken and relaxed by r²SCAN, with no search for reconstructions. The energies are single points with 20 k-points and 0.15 eV of smearing, extrapolated to none, each with a search for lower electronic states, which tries other magnetic orders in r²SCAN only. PBEsol and RPBE use r²SCAN's structures, scaled evenly to their own mean volume of the two leads."}, "checks_and_errors": {"resistance": "This method missed its lab check. On sharp joins of 27 pairs of elemental metals, the main method differed from the resistances measured in cold, mostly sputtered multilayers by a factor of 1.8 on average, with 16 too high, and several off by over threefold. A magnet counted by a quarter of the sum of its two spins' resistances. Without the 4 pairs that mix most in those samples the mean factor was 1.6. Where two pairs' measurements differ by over 75%, it ordered them rightly 83% of the time. Through a layer of h-BN it was many orders of magnitude under the one measurement, whose transferred sheet may not have been in clean contact. We found no usable measurement for a conducting liner, a residue or a compound's join. As a second code, SIESTA with TBtrans repeated 88 of our smaller junctions in PBEsol, on the same structures and by the same formula. Of those, 53 had a liner or residue, and 81 were drawn at random. It gave no result on 2 more. It hadn't finished 2 more. Our DFT code's whole resistance differed from SIESTA's by a median 1.9%, and by at most 17%.", "adhesion": "Works of adhesion missed our lab check, on 12 similar pairs, nearly all with Cu. Clean cells at 0 K differed from the measurements, most of which were made hot, by 99% of their size on average (10 too high).", "our_tests_of_these_stacks": "In 12 stacks, longer leads with refined k-points moved the resistance by under 4%, but by 9% through graphene. In eight, denser k-points moved the work by under 1%. Relaxing 4 Å more of each lead moved the work by up to 3%, and the resistance by up to 4% in six joins and by 5, 9 and 21% through three crystalline films. In 11 such stacks drawn at random, a search of twice the effort from another seed found a form over 0.01 J/m² lower once, by 0.08 J/m². The match matters more: Mo(001) | TiN(001) | Mo(001) had about three times the resistance and twice the adhesion with Mo[100] along TiN[110], atom for atom, as with their cube axes aligned, at 8:9 cells. ", "limits": "The film has no vacancies or grain boundaries, and its atoms are at rest, so it lacks a real film's own resistivity, and its resistance needn't rise with its thickness. A real liner is often amorphous, off its formula or oxidised. A small repeat has no widely spaced misfit dislocations, and fixes the crystals' orientation and strain. The given work keeps TaN's Ta face ideal, both in the stack and bare, though the bare face is only a local minimum. "}, "layers_in_r²SCAN": {"lower RhSi": {"crystal": "MnP type", "axes_of_its_indices_A": [5.5, 3.1, 6.4], "surface_cells": 4, "principal_strains_in_the_plane_percent": [0.2, -1.5], "strain_along_the_normal_percent": 0.5}, "TaN": {"crystal": "rock salt", "surface_cells": 12, "principal_strains_in_the_plane_percent": [3.1, -0.4], "height_from_its_lowest_atom_to_its_highest_A": 7.96, "mean_and_largest_distance_of_an_atom_from_its_crystal's_site_A": [0.37, 0.67], "least_angle_between_its_closest_rows_of_metal_or_Si_atoms_and_those_of_the_crystal_below_deg": 11}, "upper RhSi": {"crystal": "MnP type", "axes_of_its_indices_A": [5.5, 3.1, 6.4], "surface_cells": 4, "principal_strains_in_the_plane_percent": [0.2, -1.5], "strain_along_the_normal_percent": 0.5, "least_angle_between_its_closest_rows_of_metal_or_Si_atoms_and_those_of_the_crystal_below_deg": 11, "orientation": "the lower lead's"}, "atoms_added_to_the_lower_and_the_upper_lead's_perfect_face": [0, 0]}, "resistance": {"by_method": {"r²SCAN": {"specific_resistance_fOhm_m2": 21.5, "conductance_per_fOhm_m2": 0.03721, "perfect_crystal's_ballistic_conductance_per_fOhm_m2": 0.186, "percent_of_channels_reflected": 80.0, "program's_estimate_of_the_k_sum's_error_in_the_conductance_percent": 1.0}, "PBEsol": {"specific_resistance_fOhm_m2": 18.9, "conductance_per_fOhm_m2": 0.04135, "perfect_crystal's_ballistic_conductance_per_fOhm_m2": 0.189, "percent_of_channels_reflected": 78.1, "change_in_the_resistance_on_every_other_k_point_percent": 1.8}, "LAK": {"specific_resistance_fOhm_m2": 23.3, "conductance_per_fOhm_m2": 0.0349, "perfect_crystal's_ballistic_conductance_per_fOhm_m2": 0.185, "percent_of_channels_reflected": 81.2, "program's_estimate_of_the_k_sum's_error_in_the_conductance_percent": 1.0}}, "range_across_methods_as_percent_of_their_mean": 20.6, "what_it_adds_to_a_via_of_10_by_10_nm_in_r²SCAN_ohm": 215}, "adhesion": {"TaN | upper RhSi": {"work_of_adhesion_J_m2": {"r²SCAN": 4.54, "PBEsol": 4.78, "RPBE": 3.87}, "work_functions_of_the_parted_faces_in_r²SCAN_eV": {"lower half": 4.85, "upper half": 4.44}}}, "with_copper_for_comparison": {"Cu(111) | 7 atomic planes of Ta-terminated rock-salt TaN(111) | Cu(111)": {"specific_resistance_fOhm_m2": {"r²SCAN": 2.15, "PBEsol": 2.08, "LAK": 2.22}, "least_work_of_adhesion_J_m2": {"r²SCAN": 4.02, "PBEsol": 4.27, "RPBE": 3.26}, "notes": ["These values are for the TaN's ideal Ta face. The lowest form that we found with N moved out from beneath such a face (2 N at the lower face and 2 N at the upper face, where each plane has 9 sites) is 0.63 J/m² lower in r²SCAN (8% of the two interfaces' summed works). Its resistance in fΩ m² is 3.26 in r²SCAN, 3.02 in PBEsol and 3.39 in LAK. Parting that form where it has such N takes 3.08 and 3.06 J/m² in r²SCAN, counted to bare TaN that keeps the moved N, and not to the ideal bare face, which mostly lies higher. That form also has the other twin and another number of atoms at a conductor's face."]}}, "bonds_and_charges_in_r²SCAN": {"lower RhSi | TaN": {"spacing_of_the_two_first_layers_A": 1.97, "their_ranges_of_heights_A": [0.09, 0.39], "pairs_of_the_two_materials": {"Si-N": {"shortest_A": 3.57}, "Si-Ta": {"shortest_A": 2.62, "within_3.07_A": {"per_nm2": 15.5, "mean_A": 2.87}}, "Rh-N": {"shortest_A": 3.33}, "Rh-Ta": {"shortest_A": 2.58, "within_3.44_A": {"per_nm2": 31.0, "mean_A": 2.93}}}, "atoms_at_the_interface": {"lower RhSi": {"Rh": {"atoms": 8, "mean_bader_charge_e": -1.28}}, "TaN": {"Ta": {"atoms": 12, "mean_bader_charge_e": 1.37}}}}, "TaN | upper RhSi": {"spacing_of_the_two_first_layers_A": 1.96, "their_ranges_of_heights_A": [0.49, 0.07], "pairs_of_the_two_materials": {"N-Si": {"shortest_A": 3.54}, "N-Rh": {"shortest_A": 3.32}, "Ta-Si": {"shortest_A": 2.65, "within_3.07_A": {"per_nm2": 17.5, "mean_A": 2.88}}, "Ta-Rh": {"shortest_A": 2.59, "within_3.44_A": {"per_nm2": 31.0, "mean_A": 2.91}}}, "atoms_at_the_interface": {"TaN": {"Ta": {"atoms": 12, "mean_bader_charge_e": 1.37}}, "upper RhSi": {"Rh": {"atoms": 8, "mean_bader_charge_e": -1.28}}}}, "the leads' deeper relaxed planes": {"lower RhSi": {"Si": {"atoms": 16, "mean_bader_charge_e": 0.84}, "Rh": {"atoms": 16, "mean_bader_charge_e": -0.81}}, "upper RhSi": {"Si": {"atoms": 16, "mean_bader_charge_e": 0.83}, "Rh": {"atoms": 16, "mean_bader_charge_e": -0.81}}}, "net_bader_charge_e_per_nm2": {"lower RhSi": -6.0, "TaN": 12.0, "upper RhSi": -6.0}}, "notes": ["These values are for the TaN's ideal Ta face. The lowest form that we found with N moved out from beneath such a face (1 N at the lower face, where each plane has 12 sites) is 0.10 J/m² higher in r²SCAN (2% of that interface's work). Some or all of that N has come only as far as the outer Ta plane itself, so that form's TaN is rebuilt.", "The TaN is buckled or distorted, with its atoms 0.4 Å from its crystal's sites on average, and up to 0.7 Å.", "In r²SCAN, PBEsol and LAK: a crystal has few channels. "], "structure": {"about": "The relaxed slab. Its first 48 atoms and its next 48 are perfect crystal, which the lower and the upper lead continue.", "cell_A": [[6.1923, 0.0, 0.0], [0.0, 16.6533, 0.0], [0.0, 0.0, 47.0]], "atoms_A": [["Si", 2.435, 10.479, 11.439], ["Si", 2.435, 2.152, 11.439], ["Si", 5.531, 10.479, 11.439], ["Si", 5.531, 2.152, 11.439], ["Si", 2.435, 6.863, 10.961], ["Si", 2.435, 15.19, 10.961], ["Si", 5.531, 6.863, 10.961], ["Si", 5.531, 15.19, 10.961], ["Rh", 3.983, 8.674, 10.725], ["Rh", 3.983, 0.347, 10.725], ["Rh", 0.886, 8.674, 10.725], ["Rh", 0.886, 0.347, 10.725], ["Rh", 2.435, 4.485, 10.706], ["Rh", 2.435, 12.812, 10.706], ["Rh", 5.531, 4.485, 10.706], ["Rh", 5.531, 12.812, 10.706], ["Rh", 3.983, 6.425, 9.024], ["Rh", 3.983, 14.752, 9.024], ["Rh", 0.886, 6.425, 9.024], ["Rh", 0.886, 14.752, 9.024], ["Rh", 2.435, 2.237, 9.005], ["Rh", 2.435, 10.563, 9.005], ["Rh", 5.531, 2.237, 9.005], ["Rh", 5.531, 10.563, 9.005], ["Si", 3.983, 4.047, 8.769], ["Si", 3.983, 12.374, 8.769], ["Si", 0.886, 4.047, 8.769], ["Si", 0.886, 12.374, 8.769], ["Si", 3.983, 0.432, 8.291], ["Si", 3.983, 8.759, 8.291], ["Si", 0.886, 0.432, 8.291], ["Si", 0.886, 8.759, 8.291], ["Si", 2.435, 6.89, 7.233], ["Si", 2.435, 15.216, 7.233], ["Si", 5.531, 6.89, 7.233], ["Si", 5.531, 15.216, 7.233], ["Si", 2.435, 3.274, 6.755], ["Si", 2.435, 11.601, 6.755], ["Si", 5.531, 3.274, 6.755], ["Si", 5.531, 11.601, 6.755], ["Rh", 3.983, 5.085, 6.519], ["Rh", 3.983, 13.412, 6.519], ["Rh", 0.886, 5.085, 6.519], ["Rh", 0.886, 13.412, 6.519], ["Rh", 2.435, 0.896, 6.5], ["Rh", 2.435, 9.223, 6.5], ["Rh", 5.531, 0.896, 6.5], ["Rh", 5.531, 9.223, 6.5], ["Si", 5.419, 16.583, 34.945], ["Si", 5.419, 8.256, 34.945], ["Si", 2.322, 16.583, 34.945], ["Si", 2.322, 8.256, 34.945], ["Si", 5.419, 3.545, 35.423], ["Si", 5.419, 11.871, 35.423], ["Si", 2.322, 3.545, 35.423], ["Si", 2.322, 11.871, 35.423], ["Rh", 3.87, 1.734, 35.659], ["Rh", 3.87, 10.06, 35.659], ["Rh", 0.774, 1.734, 35.659], ["Rh", 0.774, 10.06, 35.659], ["Rh", 5.419, 5.923, 35.678], ["Rh", 5.419, 14.249, 35.678], ["Rh", 2.322, 5.923, 35.678], ["Rh", 2.322, 14.249, 35.678], ["Rh", 3.87, 3.983, 37.36], ["Rh", 3.87, 12.309, 37.36], ["Rh", 0.774, 3.983, 37.36], ["Rh", 0.774, 12.309, 37.36], ["Rh", 5.419, 8.171, 37.379], ["Rh", 5.419, 16.498, 37.379], ["Rh", 2.322, 8.171, 37.379], ["Rh", 2.322, 16.498, 37.379], ["Si", 3.87, 6.361, 37.615], ["Si", 3.87, 14.687, 37.615], ["Si", 0.774, 6.361, 37.615], ["Si", 0.774, 14.687, 37.615], ["Si", 3.87, 9.976, 38.094], ["Si", 3.87, 1.649, 38.094], ["Si", 0.774, 9.976, 38.094], ["Si", 0.774, 1.649, 38.094], ["Si", 5.419, 3.518, 39.151], ["Si", 5.419, 11.845, 39.151], ["Si", 2.322, 3.518, 39.151], ["Si", 2.322, 11.845, 39.151], ["Si", 5.419, 7.134, 39.629], ["Si", 5.419, 15.46, 39.629], ["Si", 2.322, 7.134, 39.629], ["Si", 2.322, 15.46, 39.629], ["Rh", 3.87, 5.323, 39.865], ["Rh", 3.87, 13.649, 39.865], ["Rh", 0.774, 5.323, 39.865], ["Rh", 0.774, 13.649, 39.865], ["Rh", 5.419, 9.512, 39.884], ["Rh", 5.419, 1.185, 39.884], ["Rh", 2.322, 9.512, 39.884], ["Rh", 2.322, 1.185, 39.884], ["Ta", 2.816, 11.927, 19.365], ["Ta", 5.923, 11.916, 19.351], ["Ta", 5.286, 15.114, 19.285], ["Ta", 2.192, 15.112, 19.264], ["Ta", 0.512, 1.047, 19.625], ["Ta", 3.624, 1.048, 19.525], ["Ta", 1.912, 3.647, 19.368], ["Ta", 5.011, 3.613, 19.335], ["Ta", 2.794, 6.632, 19.257], ["Ta", 5.889, 6.635, 19.265], ["Ta", 4.33, 9.324, 19.65], ["Ta", 1.222, 9.342, 19.549], ["N", 2.918, 13.785, 20.636], ["N", 6.032, 13.79, 20.647], ["N", 5.042, 0.146, 20.806], ["N", 1.982, 0.129, 20.789], ["N", 0.344, 2.816, 20.74], ["N", 3.462, 2.79, 20.709], ["N", 1.414, 5.8, 20.677], ["N", 4.505, 5.826, 20.702], ["N", 2.832, 8.263, 20.671], ["N", 5.978, 8.256, 20.684], ["N", 4.382, 11.313, 20.768], ["N", 1.279, 11.277, 20.776], ["Ta", 4.464, 13.165, 21.991], ["Ta", 1.362, 13.163, 21.998], ["Ta", 0.31, 15.648, 21.864], ["Ta", 3.406, 15.642, 21.857], ["Ta", 1.955, 2.043, 22.137], ["Ta", 5.003, 2.037, 22.144], ["Ta", 3.036, 4.645, 21.704], ["Ta", 6.123, 4.67, 21.682], ["Ta", 4.468, 7.552, 22.076], ["Ta", 1.396, 7.555, 22.081], ["Ta", 5.932, 10.206, 21.812], ["Ta", 2.856, 10.213, 21.821], ["N", 4.964, 15.077, 23.273], ["N", 1.865, 15.071, 23.269], ["N", 0.372, 0.903, 23.178], ["N", 3.461, 0.855, 23.16], ["N", 1.582, 4.035, 23.156], ["N", 4.681, 4.07, 23.15], ["N", 2.963, 6.424, 23.12], ["N", 6.073, 6.442, 23.116], ["N", 4.366, 9.635, 23.265], ["N", 1.258, 9.599, 23.246], ["N", 5.962, 12.036, 23.136], ["N", 2.867, 12.028, 23.133], ["Ta", 0.284, 13.937, 24.402], ["Ta", 3.375, 13.938, 24.41], ["Ta", 1.904, 0.24, 24.606], ["Ta", 4.988, 0.225, 24.594], ["Ta", 3.268, 2.935, 24.289], ["Ta", 0.124, 2.943, 24.274], ["Ta", 4.529, 5.865, 24.556], ["Ta", 1.428, 5.841, 24.578], ["Ta", 5.87, 8.427, 24.252], ["Ta", 2.81, 8.438, 24.237], ["Ta", 1.314, 11.445, 24.542], ["Ta", 4.411, 11.451, 24.556], ["N", 0.364, 15.808, 25.63], ["N", 3.453, 15.775, 25.639], ["N", 1.823, 2.206, 25.677], ["N", 4.984, 2.187, 25.696], ["N", 2.979, 4.825, 25.642], ["N", 6.069, 4.828, 25.654], ["N", 4.299, 7.644, 25.66], ["N", 1.23, 7.625, 25.634], ["N", 5.831, 10.293, 25.616], ["N", 2.768, 10.279, 25.6], ["N", 1.809, 13.307, 25.751], ["N", 4.924, 13.313, 25.765], ["Ta", 1.918, 15.168, 27.037], ["Ta", 5.027, 15.158, 27.024], ["Ta", 3.532, 1.134, 26.721], ["Ta", 0.453, 1.099, 26.831], ["Ta", 5.259, 3.691, 27.216], ["Ta", 2.174, 3.688, 27.208], ["Ta", 5.835, 6.756, 27.007], ["Ta", 2.729, 6.764, 27.029], ["Ta", 1.107, 9.363, 26.777], ["Ta", 4.19, 9.353, 26.868], ["Ta", 2.547, 11.966, 27.106], ["Ta", 5.638, 11.964, 27.132], ["Rh", 3.862, 13.429, 28.909], ["Rh", 3.9, 5.136, 28.96], ["Rh", 0.773, 13.477, 28.915], ["Rh", 0.785, 5.096, 28.963], ["Rh", 5.084, 0.983, 28.965], ["Rh", 5.731, 9.32, 28.969], ["Rh", 2.2, 1.003, 28.975], ["Rh", 2.462, 9.336, 28.983], ["Si", 3.645, 15.757, 29.235], ["Si", 4.089, 7.514, 29.193], ["Si", 0.557, 15.868, 29.203], ["Si", 1.003, 7.429, 29.209], ["Si", 3.737, 2.834, 29.589], ["Si", 4.027, 11.085, 29.501], ["Si", 0.609, 2.728, 29.474], ["Si", 0.907, 11.173, 29.571], ["Si", 5.397, 12.991, 30.739], ["Si", 5.454, 4.654, 30.769], ["Si", 2.304, 12.997, 30.749], ["Si", 2.348, 4.667, 30.769], ["Si", 5.335, 16.599, 31.252], ["Si", 5.502, 8.28, 31.257], ["Si", 2.253, 16.606, 31.259], ["Si", 2.391, 8.283, 31.265], ["Rh", 3.806, 14.779, 31.473], ["Rh", 3.943, 6.487, 31.473], ["Rh", 0.707, 14.805, 31.458], ["Rh", 0.842, 6.466, 31.486], ["Rh", 5.365, 2.329, 31.452], ["Rh", 5.475, 10.668, 31.449], ["Rh", 2.256, 2.338, 31.469], ["Rh", 2.388, 10.674, 31.462], ["Rh", 3.854, 0.397, 33.16], ["Rh", 3.894, 8.733, 33.164], ["Rh", 0.752, 0.398, 33.161], ["Rh", 0.793, 8.733, 33.162], ["Rh", 5.421, 4.577, 33.178], ["Rh", 5.418, 12.909, 33.171], ["Rh", 2.33, 4.583, 33.182], ["Rh", 2.317, 12.912, 33.176], ["Si", 3.856, 2.771, 33.396], ["Si", 3.884, 11.105, 33.395], ["Si", 0.762, 2.772, 33.396], ["Si", 0.788, 11.104, 33.398], ["Si", 3.876, 6.391, 33.894], ["Si", 3.866, 14.713, 33.901], ["Si", 0.779, 6.389, 33.902], ["Si", 0.769, 14.715, 33.89], ["Rh", 3.983, 13.639, 17.482], ["Rh", 4.002, 5.261, 17.399], ["Rh", 0.886, 13.598, 17.478], ["Rh", 0.918, 5.303, 17.393], ["Rh", 2.771, 9.419, 17.424], ["Rh", 2.103, 1.089, 17.432], ["Rh", 5.677, 9.411, 17.414], ["Rh", 5.38, 1.071, 17.412], ["Si", 4.214, 11.306, 17.168], ["Si", 3.747, 2.88, 17.156], ["Si", 1.113, 11.21, 17.195], ["Si", 0.634, 2.974, 17.149], ["Si", 4.143, 7.57, 16.841], ["Si", 3.816, 15.981, 16.886], ["Si", 1.073, 7.664, 16.939], ["Si", 0.744, 15.894, 16.808], ["Si", 2.456, 14.073, 15.648], ["Si", 2.426, 5.76, 15.609], ["Si", 5.546, 14.066, 15.64], ["Si", 5.528, 5.749, 15.608], ["Si", 2.519, 10.46, 15.137], ["Si", 2.349, 2.127, 15.12], ["Si", 5.603, 10.456, 15.128], ["Si", 5.462, 2.121, 15.11], ["Rh", 4.048, 12.28, 14.92], ["Rh", 3.914, 3.918, 14.898], ["Rh", 0.956, 12.258, 14.934], ["Rh", 0.822, 3.939, 14.886], ["Rh", 2.498, 8.079, 14.938], ["Rh", 2.371, 16.395, 14.939], ["Rh", 5.601, 8.073, 14.923], ["Rh", 5.457, 16.388, 14.923], ["Rh", 4.001, 10.013, 13.227], ["Rh", 3.958, 1.672, 13.216], ["Rh", 0.909, 10.011, 13.227], ["Rh", 0.868, 1.671, 13.218], ["Rh", 2.435, 5.833, 13.203], ["Rh", 2.433, 14.152, 13.216], ["Rh", 5.525, 5.828, 13.199], ["Rh", 5.533, 14.147, 13.211], ["Si", 3.999, 7.64, 12.994], ["Si", 3.966, 15.955, 12.989], ["Si", 0.902, 7.638, 12.996], ["Si", 0.869, 15.955, 12.987], ["Si", 3.978, 4.016, 12.485], ["Si", 3.987, 12.349, 12.487], ["Si", 0.882, 4.019, 12.477], ["Si", 0.891, 12.346, 12.497]]}, "forms_with_N_moved_into_an_interface": {"method": "A separate search moved N from the plane just beneath either Ta face into the interface, and left vacancies. An N counts as moved if it ends beyond the outer Ta plane's mean height. In 270 relaxations, the learned potentials PET-MAD-XS and PET-MAD varied how many moved, their places and the crystals' translation. r²SCAN relaxed their lowest form for 2 counts of moved N. The share between the two faces is the potentials' choice, and an energy covers both. N wasn't taken from deeper planes or dissolved in a neighbour, so a lower form may well exist, and no barrier was calculated. The single points, transmissions and partings are made as for the given form, and the last two only where this one is lower.", "r²SCAN_energy_over_the_lowest_ideal_form_on_the_relaxations'_k_points_J_m2": {"1 N at the lower face and 0 at the upper": 0.1, "2 N at the lower face and 0 at the upper": 0.23}, "the_lowest": {"form": "At lower RhSi | TaN, 1 N, for a plane's 12, lies 0.1 Å beyond the mean height of the TaN's outer Ta plane, and 2.0 Å from the nearest atom (Rh) of the other material. Some or all of that N has come only as far as the outer Ta plane itself, so that form's TaN is rebuilt.", "single_point_energy_over_the_given_form_J_m2": {"r²SCAN": 0.1, "PBEsol": 0.03, "RPBE": 0.05}}}, "run_times": ["r²SCAN relaxation of a bulk crystal, in our DFT code (8 atoms): 28 s on 16 vCPUs (AMD EPYC).", "r²SCAN relaxation of a bulk crystal, in our DFT code (2 atoms): 6 s on 8 vCPUs (AMD EPYC).", "r²SCAN relaxation of the bulk crystals on their common plane lattice, in our DFT code (8 atoms): 115 s on 16 vCPUs (Intel Xeon).", "search for the stack's forms with the learned potentials PET-MAD-XS and PET-MAD, 2 runs (276 atoms): 1,497 to 1,879 s each on 16 vCPUs (AMD EPYC).", "r²SCAN relaxation of the stack, in our DFT code, 6 runs (276 atoms): 70 to 127 s each on one H100.", "r²SCAN single point, in our DFT code, 4 runs (96 to 276 atoms): 185 to 664 s each on one H100.", "r²SCAN relaxation of one of the parted halves, in our DFT code (180 atoms): 519 s on 32 vCPUs (Intel Xeon).", "PBEsol relaxation of a bulk crystal, in our DFT code (8 atoms): 62 s on 16 vCPUs (Intel Xeon).", "PBEsol single point, in our DFT code, 4 runs (96 to 276 atoms): 40 to 123 s each on one H100.", "RPBE relaxation of a bulk crystal, in our DFT code (8 atoms): 24 s on 16 vCPUs (AMD EPYC).", "RPBE single point, in our DFT code, 4 runs (96 to 276 atoms): 39 to 112 s each on one H100.", "r²SCAN relaxation of one of the parted halves, in our DFT code (96 atoms): 118 s on 16 vCPUs (AMD EPYC).", "r²SCAN single point, in our DFT code, in which at least one calculation stopped for want of memory: 352 s on 16 vCPUs (AMD EPYC).", "PBEsol single point, in our DFT code, in which at least one calculation stopped for want of memory: 147 s on 16 vCPUs (AMD EPYC).", "RPBE single point, in our DFT code, in which at least one calculation stopped for want of memory: 353 s on 16 vCPUs (Intel Xeon).", "r²SCAN transmission in our DFT code, 2 runs (420 atoms): 377 to 3,317 s each on one H100.", "PBEsol transmission in our DFT code (420 atoms): 295 s on one H100.", "LAK transmission in our DFT code, 2 runs (420 atoms): 390 to 4,715 s each on one H100.", "search for forms with N moved into an interface with the learned potentials PET-MAD-XS and PET-MAD (276 atoms): 1,460 s on 16 vCPUs (Intel Xeon)."]}